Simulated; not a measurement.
{"formula": "CrRh2", "space_group": "P6_3/mmc", "property": "Bader charges", "method": {"name": "r²SCAN, with Bader's analysis of the density", "program": "our DFT code", "known_error": "In our tests on over 100 crystals, our DFT code's and VASP's mean charges of an element differed by 0.01 e in the median, and by about 0.3 e at most, in perchlorates, where our DFT code's match a calculation with all the electrons."}, "notes": ["A Bader charge is not an oxidation state: in a salt it's usually smaller, and in an alloy it also counts how the atoms share the space.", "Our own script averages the atoms' charges, and gives any maximum of the density on a bond between two like atoms of a non-metal or metalloid to those atoms.", "Electrons between the atoms, as in an electride, count as an atom's unless the density has a maximum there.", "The remaining notes are on the crystal's structure and ground state.", "r²SCAN puts the magnetic metals Cr, Fe and Co too low in energy beside many of their compounds, so one that has been made can seem unstable, most of all where that element is among its competing phases.", "r²SCAN can give a metal moments that are too large, or that the real one lacks, and can choose the wrong order."], "caution": "The crystal's structure or ground state is in some doubt; see the notes after the results.", "values": {"mean_charges_e": {"Cr": 0.75, "Rh": -0.38}, "mean_basin_volumes_Å3": {"Cr": 10.3, "Rh": 15.1}}, "structure": {"cell": {"a": 2.697, "c": 12.861}, "sites": [["Cr", "2b", 0, 0, 0.25], ["Rh", "4f", "1/3", "2/3", 0.0912]], "relaxed_in": "r²SCAN", "starting_structure": "a calculated one from the Alexandria database"}, "ground_state": {"method": "r²SCAN", "program": "our DFT code", "energy_above_hull_meV_per_atom": 66, "magnetic_order": "antiferromagnetic"}, "notes_on_the_results": {"notes": ["The remaining notes are on the crystal's structure and ground state.", "Another structure of this formula, one from Alexandria in space group Pnma, lies 14 meV per atom below the crystal.", "In its magnetic order, a distortion strains the crystal by up to 0.6% and shifts atoms by up to 0.02 Å, which is averaged out in the structure that is given."]}, "run_times": {"this_property": ["Our DFT code, r²SCAN single point with Bader charges (12 atoms, 576 k-points, spin-polarised): 32 s on 16 vCPUs (AMD EPYC)."]}}